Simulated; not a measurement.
{"subject": "GaSb with Si on 3.12% of the Sb sites (5.5×10²⁰ cm⁻³)", "series": ["Dopants on 3.12% of the Sb sites of GaSb (5.5×10²⁰ cm⁻³)", "Si on Sb in GaSb"], "host": {"name": "GaSb", "space_group": "F-43m", "conventional_vectors_ang": {"a": [0.0, 0.0, -6.105], "b": [0.0, 6.105, 0.0], "c": [6.105, 0.0, 0.0]}, "about": "Its lattice was relaxed beforehand in our DFT code, with r²SCAN+rVV10.", "conduction_edge_at": "Γ", "valence_edge_at": "Γ"}, "cell": {"about": "One neutral dopant in a periodic cell with the undoped lattice, so the dopants form an ordered array, all of them substitutional, with no pairs, clusters or compensating defects. It doesn't show whether so much can be dissolved, or how much of it would be active in a real sample. In particular, one neutral dopant can't form a negative DX centre by taking another's electron.", "formula": "Ga32Sb31Si", "nearest_dopants_apart_ang": 12.2, "vectors_ang": [[12.209, 0.0, 0.0], [0.0, 12.209, 0.0], [0.0, 0.0, 12.209]]}, "structure": {"method": "r²SCAN in VASP 6.6.1 (our patched build), on a k-mesh of 3×3×3, through Γ, with our own optimiser. PBEsol first relaxed 6 starts with no symmetry in a cell of 64 atoms: the dopant on its site, with its neighbours moved out or in, with a bond broken in either of two ways, and shaken. r²SCAN then relaxed the lowest few there, each with the symmetry that it nearly had, and the best once more with no symmetry and a bond stretched. A form with less symmetry is taken only if it's lower by about 0.03 eV. In r²SCAN, a dopant whose valence differs from the replaced atom's began with a moment, and unless one is given lost it, or was lower without it. A hybrid's own relaxation, which wasn't run, might trap a carrier that this leaves free.", "site": "Sb site, beside 4 Ga", "point_group": "-43m", "keeps_the_site's_symmetry": true, "dopant's_move_ang": 0.0, "bonds_ang": ["Ga 2.424", "Ga 2.424", "Ga 2.424", "Ga 2.424"], "the_replaced_atom's_bonds_ang": ["Ga 2.643", "Ga 2.643", "Ga 2.643", "Ga 2.643"], "atoms_near_the_dopant_ang": ["Si 0.000 0.000 0.000", "Ga -1.399 1.399 1.399", "Ga -1.399 -1.399 -1.399", "Ga 1.399 1.399 -1.399", "Ga 1.399 -1.399 1.399"]}, "lattice_strain": {"method": "r²SCAN in VASP 6.6.1 (our patched build): the doped cell's stress, less the undoped cell's and corrected for the plane waves' cutoff and the forces left on its atoms, over the host's stiffness. This is the strain that would free the cell, to first order, averaged over the dopant's orientations. It includes the free carriers' own effect. The bands below are at the undoped lattice, and the gap's further change is the undoped host's under this strain, in r²SCAN.", "known_error": "Against measured lattices, for 17 dopants in Si, Ge, diamond, GaAs, GaSb and two oxides, the median error in the strain over the dopants' density was 0.25 Å³, or 9%, with every sign right, which passed our check. In those oxides, Nb's in SrTiO₃ was 1% too large, and Sn's in In₂O₃ 37% too small. It has no layered host.", "mean_linear_strain_percent": -0.3, "linear_strain_over_the_dopants'_density_ang3": -5.46, "gap's_further_change_eV": 0.069}, "bands": {"method": "Each method is a self-consistent run in VASP 6.6.1 (our patched build) on the structure above, with a Gaussian smearing of 0.08 eV and no spin–orbit coupling. Our own script unfolds its orbitals by projecting them on the host's Bloch states. A doped cell's band edge is where most of the weight of the host's edge state has gone, so the dopant's own states may lie in the gap beyond it. Where the dopant splits degenerate states, an edge or valley is the mean of those that fold onto one k-point of the cell. Changes are from the same cell with no dopant, and an edge's own shift is against the mean potential at the cores of the host's atoms beyond the dopant's neighbours. A share on an atom is that of the weight within all the atoms' spheres. Carriers count as free where over half of their orbital (or 35%, if that gives a whole number of them) lies on the host's few states nearest the edge, or nearly all on its nearest dozen, and the edge itself holds some. Two filled orbitals that share one such state evenly count as one. The plane waves reach 430 eV, with the PAW files Ga_d_GW, Sb_GW and Si_GW. The undoped host's Fermi surface for that many carriers comes from fine k-meshes of its primitive cell, in the same method, at 0 K, and gives the rigid bands' values. The unfolded band's shift and slope at 4 pairs of k-points then give the values with the dopant, and those with the same carriers in a uniform background in its place. Those points lie away from the array's Bragg planes, on HSE06's surface for the nearest of 0.5, 1, 2 or 3 carriers in the cell. An ordered array also slows an orbital just by mixing in the host's states that it folds nearby, as a random alloy wouldn't. So the slope is divided by that which the same mixture of up to 14 of the nearest would have in the rigid bands. The Fermi level and the edges keep the array's repulsion between those states, except among nearly level ones, whose mean is taken. The optical mass is ne²/ε₀ωp², with ωp unscreened, so a measured plasma edge lies lower by about √ε∞. It has no enhancement by phonons. None of these functionals has the carriers' dynamical screening, which narrows a real doped crystal's gap, and only the hybrid has part of their exchange. The absorption edge is the lowest vertical transition that the carriers don't block, whether or not it's allowed, with no excitons or band tails. The band that holds no carriers is taken to shift as its edge does. The array folds host states near the valence edge onto each other, and the dopant's self-consistent potential mixes them. The scattering potential is the root-mean-square matrix element between those that first become nearly level, about 0.30 eV from the edge and 0.52 Å⁻¹ apart, times the cell's volume. Where a second band is nearly level at the same wavevector, the mean includes the element with it too, which may be zero by symmetry. In the Born approximation the rate of scattering between them goes as its square. It isn't a mobility, and says nothing of scattering between other states. It's left out where the dopant mixes them strongly with further levels.", "known_error": "The masses missed our check against measured plasma energies: for 10 pairs of host and dopant, HSE06's median error was 32%, and the meta-GGAs' 19 to 34%. In HSE06, Mo in In₂O₃ got no mass, and counts as a miss. P in Ge was within 1%, Sn in In₂O₃ about 10% too light, C in GaAs 45% too heavy, and Nb in SrTiO₃ 65% too light. Two labs' masses for Al in ZnO themselves differ by a factor of 1.8. The rise of the absorption edge, or of the Fermi level over the valence edge, missed our check: for 10 donors in oxides and GaN, HSE06's was always above the measured one, by a median of 0.24 eV, or 82%, and the meta-GGAs' by 0.23 to 0.29 eV. It had the right order in 39 of the 41 pairs of one lab's samples that differ by over 0.05 eV. The gap's narrowing by carriers missed our check: for Si in β-Ga₂O₃ and Zn in GaAs, HSE06 gave only about 12% of that inferred from measurements, and the meta-GGAs about 5%. In our tests on F in ZnO and Al in Si, a cutoff of 620 eV with finer grids moved the meta-GGAs' change of gap, Fermi level and mass by at most 1%. For Al in 54 atoms of Si, a finer k-mesh moved HSE06's by 3%, 1% and under 1%. The array's shape matters. For 147 dopants in two shapes of cell, scaled to one concentration, r²SCAN's change of gap differed by a median of 0.012 eV (28% of it), and for one in ten by over 0.04 eV, or more than its own size. Between two shapes of cell, for 120 donors and acceptors in r²SCAN, the dopant's effect on the Fermi level differed by a median of 0.006 eV (2% of its depth), and for one in ten by over 0.04 eV (9%). Its effect on the mass differed by under 4% of the mass for nine in ten. ", "r²SCAN, a meta-GGA": {"k_mesh": "5×5×5, through Γ", "spin": "It was run without spin.", "outcome": "Each dopant gives 1 free hole to the host's valence band, or 5.5×10²⁰ cm⁻³.", "gap_change_eV": 0.0, "conduction_edge": {"shift_eV": 0.044, "weight_kept_percent": 99, "on_the_dopant_percent": 1.2}, "valence_edge": {"shift_eV": 0.044, "weight_kept_percent": 99, "on_the_dopant_percent": 1.3}, "next_valleys": [{"band": "conduction", "at": "L", "from_the_edge_when_undoped_eV": 0.194, "change_eV": -0.01}, {"band": "conduction", "at": "0.81 of the way from Γ to X", "from_the_edge_when_undoped_eV": 0.557, "change_eV": -0.013}], "free_holes": {"with_the_dopant": {"fermi_level_below_the_valence_edge_eV": 0.25, "fermi_level_below_the_conduction_edge_eV": 0.756, "absorption_edge's_rise_eV": 0.457, "optical_mass_in_electron_masses": 0.316, "unscreened_plasma_energy_eV": 1.55}, "undoped_in_a_uniform_background": {"gap_change_eV": 0.001, "fermi_level_below_the_valence_edge_eV": 0.253, "absorption_edge's_rise_eV": 0.461, "optical_mass_in_electron_masses": 0.314, "unscreened_plasma_energy_eV": 1.55}, "undoped_with_rigid_bands": {"fermi_level_below_the_valence_edge_eV": 0.254, "absorption_edge's_rise_eV": 0.461, "optical_mass_in_electron_masses": 0.313, "unscreened_plasma_energy_eV": 1.56, "states_at_the_fermi_level_per_eV_cm3": 3.4e+21}, "rigid_bands'_change_with_spin_orbit_coupling": {"fermi_level's_depth_eV": 0.173, "optical_mass_percent": 29}}, "band_at_the_fermi_surface": {"slope_over_the_undoped_band's": 0.99, "at_each_pair_of_k_points": [0.99, 0.99, 0.99, 0.99], "with_only_the_seven_nearest_put_down_to_the_array": 0.99, "with_the_array's_own_slowing": 0.99, "weight_kept_percent": 99, "on_the_dopant_percent": 1.4, "mostly_in_its_shell": "p", "on_the_replaced_atom_when_undoped_percent": 2.4}, "scattering_potential_for_holes_eV_ang3": 25.0}, "TASK, a meta-GGA made for band gaps": {"k_mesh": "5×5×5, through Γ", "spin": "It was run without spin.", "outcome": "Each dopant gives 1 free hole to the host's valence band, or 5.5×10²⁰ cm⁻³.", "gap_change_eV": 0.01, "conduction_edge": {"shift_eV": 0.063, "weight_kept_percent": 99, "on_the_dopant_percent": 1.0}, "valence_edge": {"shift_eV": 0.053, "weight_kept_percent": 99, "on_the_dopant_percent": 1.3}, "next_valleys": [{"band": "conduction", "at": "L", "from_the_edge_when_undoped_eV": 0.225, "change_eV": -0.021}, {"band": "conduction", "at": "0.81 of the way from Γ to X", "from_the_edge_when_undoped_eV": 0.684, "change_eV": -0.031}], "free_holes": {"with_the_dopant": {"fermi_level_below_the_valence_edge_eV": 0.269, "fermi_level_below_the_conduction_edge_eV": 1.171, "absorption_edge's_rise_eV": 0.482, "optical_mass_in_electron_masses": 0.303, "unscreened_plasma_energy_eV": 1.58}, "undoped_in_a_uniform_background": {"gap_change_eV": 0.001, "fermi_level_below_the_valence_edge_eV": 0.272, "absorption_edge's_rise_eV": 0.476, "optical_mass_in_electron_masses": 0.301, "unscreened_plasma_energy_eV": 1.59}, "undoped_with_rigid_bands": {"fermi_level_below_the_valence_edge_eV": 0.272, "absorption_edge's_rise_eV": 0.476, "optical_mass_in_electron_masses": 0.3, "unscreened_plasma_energy_eV": 1.59, "states_at_the_fermi_level_per_eV_cm3": 3.2e+21}}, "band_at_the_fermi_surface": {"slope_over_the_undoped_band's": 0.99, "at_each_pair_of_k_points": [0.99, 0.99, 0.99, 0.99], "with_only_the_seven_nearest_put_down_to_the_array": 0.99, "with_the_array's_own_slowing": 0.99, "weight_kept_percent": 99, "on_the_dopant_percent": 1.4, "mostly_in_its_shell": "p", "on_the_replaced_atom_when_undoped_percent": 2.4}, "scattering_potential_for_holes_eV_ang3": 27.0}, "LAK, a meta-GGA made for gaps and bonding": {"k_mesh": "5×5×5, through Γ", "spin": "It was run without spin.", "outcome": "Each dopant gives 1 free hole to the host's valence band, or 5.5×10²⁰ cm⁻³.", "gap_change_eV": -0.006, "conduction_edge": {"shift_eV": 0.041, "weight_kept_percent": 99, "on_the_dopant_percent": 1.0}, "valence_edge": {"shift_eV": 0.047, "weight_kept_percent": 100, "on_the_dopant_percent": 1.3}, "next_valleys": [{"band": "conduction", "at": "L", "from_the_edge_when_undoped_eV": 0.126, "change_eV": -0.005}, {"band": "conduction", "at": "0.81 of the way from Γ to X", "from_the_edge_when_undoped_eV": 0.455, "change_eV": -0.006}], "free_holes": {"with_the_dopant": {"fermi_level_below_the_valence_edge_eV": 0.251, "fermi_level_below_the_conduction_edge_eV": 1.007, "absorption_edge's_rise_eV": 0.443, "optical_mass_in_electron_masses": 0.321, "unscreened_plasma_energy_eV": 1.54}, "undoped_in_a_uniform_background": {"gap_change_eV": -0.005, "fermi_level_below_the_valence_edge_eV": 0.254, "absorption_edge's_rise_eV": 0.447, "optical_mass_in_electron_masses": 0.319, "unscreened_plasma_energy_eV": 1.54}, "undoped_with_rigid_bands": {"fermi_level_below_the_valence_edge_eV": 0.255, "absorption_edge's_rise_eV": 0.453, "optical_mass_in_electron_masses": 0.318, "unscreened_plasma_energy_eV": 1.54, "states_at_the_fermi_level_per_eV_cm3": 3.4e+21}}, "band_at_the_fermi_surface": {"slope_over_the_undoped_band's": 0.99, "at_each_pair_of_k_points": [0.99, 0.99, 0.99, 0.99], "with_only_the_seven_nearest_put_down_to_the_array": 0.99, "with_the_array's_own_slowing": 0.99, "weight_kept_percent": 99, "on_the_dopant_percent": 1.4, "mostly_in_its_shell": "p", "on_the_replaced_atom_when_undoped_percent": 2.4}, "scattering_potential_for_holes_eV_ang3": 25.0}, "no_result": {"HSE06": "It wasn't run in this cell."}}, "run_times": ["PBEsol relaxation of a doped cell in VASP, 6 runs (64 atoms): 127 to 321 s each on 16 vCPUs (AMD EPYC).", "r²SCAN relaxation of a doped cell in VASP, 2 runs (64 atoms): 1,486 to 4,419 s each on 32 vCPUs (AMD EPYC).", "r²SCAN bands of the doped cell in VASP (64 atoms): 1,332 s on 32 vCPUs (AMD EPYC).", "r²SCAN stress of the doped cell in VASP (64 atoms): 1,433 s on 32 vCPUs (AMD EPYC).", "r²SCAN stress of the undoped cell in VASP (64 atoms): 1,330 s on 32 vCPUs (Intel Xeon).", "r²SCAN bands of the undoped cell in VASP (64 atoms): 1,388 s on 32 vCPUs (AMD EPYC).", "r²SCAN bands of the undoped cell with carriers in a uniform background in VASP (64 atoms): 1,284 s on 32 vCPUs (AMD EPYC).", "TASK bands of the doped cell in VASP (64 atoms): 1,593 s on 32 vCPUs (AMD EPYC).", "TASK bands of the undoped cell in VASP (64 atoms): 1,499 s on 32 vCPUs (AMD EPYC).", "TASK bands of the undoped cell with carriers in a uniform background in VASP (64 atoms): 1,447 s on 32 vCPUs (AMD EPYC).", "LAK bands of the doped cell in VASP (64 atoms): 1,655 s on 32 vCPUs (Intel Xeon).", "LAK bands of the undoped cell in VASP (64 atoms): 1,318 s on 32 vCPUs (Intel Xeon).", "LAK bands of the undoped cell with carriers in a uniform background in VASP (64 atoms): 1,091 s on 32 vCPUs (AMD EPYC)."]}